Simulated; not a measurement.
{"formula": "TiTa5Mn4", "space_group": "P4/mmm", "property": "Bader charges", "method": {"name": "r²SCAN, with Bader's analysis of the density", "program": "our DFT code", "known_error": "In our tests on over 100 crystals, our DFT code's and VASP's mean charges of an element differed by 0.01 e in the median, and by about 0.3 e at most, in perchlorates, where our DFT code's match a calculation with all the electrons."}, "notes": ["Sites are numbered by element in the order of the structure's list, and are given only where an element's atoms differ by 0.05 e or more.", "A Bader charge is not an oxidation state: in a salt it's usually smaller, and in an alloy it also counts how the atoms share the space.", "Our own script averages the atoms' charges, and gives any maximum of the density on a bond between two like atoms of a non-metal or metalloid to those atoms.", "Electrons between the atoms, as in an electride, count as an atom's unless the density has a maximum there.", "The values leave out spin–orbit coupling."], "values": {"mean_charges_e": {"Ti": 0.95, "Ta": 0.4, "Mn": -0.74}, "charges_of_unlike_sites_e": {"Ta1": 0.74, "Ta2": -0.09, "Ta3": 0.73}, "mean_basin_volumes_Å3": {"Ti": 11.3, "Ta": 16.2, "Mn": 13.9}}, "structure": {"cell": {"a": 3.055, "c": 15.82}, "sites": [["Ti", "1a", 0, 0, 0], ["Ta", "1d", 0.5, 0.5, 0.5], ["Ta", "2h", 0.5, 0.5, 0.1167], ["Ta", "2h", 0.5, 0.5, 0.3079], ["Mn", "2g", 0, 0, 0.2117], ["Mn", "2g", 0, 0, 0.4041]], "relaxed_in": "r²SCAN", "starting_structure": "a calculated one from the Alexandria database"}, "ground_state": {"method": "r²SCAN", "program": "our DFT code", "energy_above_hull_meV_per_atom": 24, "magnetic_order": "none"}, "run_times": {"this_property": ["Our DFT code, r²SCAN single point with Bader charges (10 atoms, 576 k-points): 44 s on 4 vCPUs (AMD EPYC)."]}}